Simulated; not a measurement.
{"formula": "SrCrF4", "space_group": "I4/mcm", "property": "lattice thermal conductivity", "of": {"temperature_K": 300}, "method": {"name": "the phonons' Boltzmann equation with three-phonon, four-phonon and isotope scattering but none by spins, and wave-like tunnelling between branches, on forces from r²SCAN+U", "program": "The DFT code, phono3py 4.13 and FourPhonon 1.3, with our own scripts for the force constants", "known_error": "In our test of r²SCAN near 300 K on 44 crystals that are bonded in three dimensions, it lay typically 13% above single crystals' measured values and 50% above polycrystals', and one in ten was off by a factor of 2. None of those was a metal or a magnet, or held hydrogen."}, "notes": ["The conductivity is a mean over directions, for the perfect lattice as it is at 0 K, whether or not that survives to this temperature.", "The force constants were fitted to the forces in 76 randomly displaced supercells, with Born charges found by perturbation theory with PBEsol+U, on the crystal as relaxed in that, with a U of 2.8 eV on Cr.", "The forces are those of the ferromagnetic state that was calculated, at 0 K. Heat that the spins carry is left out, and so is their scattering of phonons. That scattering would lower the lattice's part, above all where the spins are disordered. In our test at 300 K, MnF₂, MnO and MnTe, and NiO and Fe₂O₃ with a U, came out at 0.7 to 1.4 times their measured conductivities, but Cr₂O₃ at 3.4 times.", "The strongest bonds set the cubic forces' share, which says little of a loosely held atom.", "The carriers' medians are weighted by the heat that each mode carries, and that of the free path needn't be the product of the other two. These medians follow whichever modes still carry the heat, so more scattering can raise them.", "Branches are counted from the lowest at each wavevector.", "The phonons' mesh has 810 wavevectors, and a listed mode's share of the heat is that of all its equivalent wavevectors together. The modes nearest Γ also stand for the longer waves that the mesh misses, so their shares, and those of the lowest frequencies, depend on the mesh.", "Tunnelling between branches is in the conductivity, and is left out of the shares of the heat and of the medians.", "The grains' walls are taken to scatter every phonon. The values by axis within one grain have the bulk crystal's tunnelling.", "The heat capacity and the diffusivity too are the vibrations' alone.", "Wavevectors q are in the reciprocal axes of the conventional cell.", "The remaining notes are on the crystal's structure and ground state.", "In our tests on five chlorides and bromides, the gap in r²SCAN with a U was up to 1.5 eV too narrow. We have tested no fluoride, whose gap may be several eV too narrow.", "r²SCAN+U can choose the wrong magnetic order, or give one to a crystal that really has none."], "caution": "The crystal's structure or ground state is in some doubt; see the notes after the results.", "values": {"conductivity_W_per_m_K": 3.9, "conductivity_by_axis_W_per_m_K": {"a": 3.7, "b": 3.7, "c": 4.3}, "isotopically_pure_conductivity_W_per_m_K": 3.9, "conductivity_in_100_nm_grains_W_per_m_K": 2.8, "conductivity_by_axis_within_one_100_nm_grain_W_per_m_K": {"a": 2.7, "b": 2.7, "c": 3.0}, "frequency_below_which_heat_is_carried_in_100_nm_grains_cm-1": {"50%": 66, "90%": 204}, "percent_of_heat_by_the_lowest_three_branches_in_100_nm_grains": 65, "lattice_thermal_diffusivity_mm2_per_s": 1.6, "isochoric_heat_capacity_MJ_per_m3_K": 2.47, "heat_carriers": {"median_free_path_nm": 30, "median_speed_km_per_s": 2.6, "median_lifetime_ps": 10, "percent_of_heat_capacity_that_carries_half_the_heat": 0.79}, "frequency_below_which_heat_is_carried_cm-1": {"50%": 51, "90%": 153}, "percent_of_heat_by_frequency_cm-1": {"0 to 25": 13, "25 to 50": 36, "50 to 75": 21, "75 to 100": 8, "100 to 125": 7, "125 to 150": 5, "150 to 175": 2, "175 to 200": 1, "200 to 225": 2, "225 to 250": 2, "over 250": 4}, "percent_of_heat_by_branch": {"1": 26, "2": 27, "3": 22, "4": 1, "5": 1, "6": 2, "7 to 36": 21}, "modes_that_carry_the_most_heat": [{"branch": 1, "at": "q = (1/9, 0, 1/5)", "equivalent_wavevectors": 8, "frequency_cm-1": 24, "speed_km_per_s": 2.6, "lifetime_ps": 66, "percent_of_heat": 4.7}, {"branch": 3, "at": "q = (1/9, 0, 1/5)", "equivalent_wavevectors": 8, "frequency_cm-1": 47, "speed_km_per_s": 5.0, "lifetime_ps": 16, "percent_of_heat": 4.1}, {"branch": 3, "at": "q = (1/9, 0, 0)", "equivalent_wavevectors": 4, "frequency_cm-1": 32, "speed_km_per_s": 4.8, "lifetime_ps": 27, "percent_of_heat": 3.9}, {"branch": 3, "at": "q = (0, 0, 1/5)", "equivalent_wavevectors": 2, "frequency_cm-1": 35, "speed_km_per_s": 5.6, "lifetime_ps": 36, "percent_of_heat": 3.2}, {"branch": 1, "at": "q = (1/9, 0, 0)", "equivalent_wavevectors": 4, "frequency_cm-1": 18, "speed_km_per_s": 2.7, "lifetime_ps": 60, "percent_of_heat": 2.7}, {"branch": 2, "at": "q = (1/9, 1/9, 1/5)", "equivalent_wavevectors": 8, "frequency_cm-1": 30, "speed_km_per_s": 2.6, "lifetime_ps": 40, "percent_of_heat": 2.5}, {"branch": 2, "at": "q = (1/9, 0, 0)", "equivalent_wavevectors": 4, "frequency_cm-1": 19, "speed_km_per_s": 2.8, "lifetime_ps": 49, "percent_of_heat": 2.4}, {"branch": 2, "at": "q = (1/9, 0, 1/5)", "equivalent_wavevectors": 8, "frequency_cm-1": 25, "speed_km_per_s": 2.9, "lifetime_ps": 28, "percent_of_heat": 2.4}], "heat_capacity_weighted_anharmonic_linewidth_percent_of_frequency": 3.2, "cubic_forces_at_classical_thermal_displacements_percent_of_harmonic": 22, "four_phonon_percent_of_heat_carrying_phonons_scattering": 14, "tunnelling_percent_of_conductivity": 8}, "structure": {"cell": {"a": 5.688, "c": 10.876}, "sites": [["Sr", "4a", 0, 0, 0.25], ["Cr", "4d", 0, 0.5, 0], ["F", "16l", 0.176, 0.676, 0.126]], "relaxed_in": "r²SCAN+U (U = 1 eV on Cr)", "starting_structure": "a measured one from the Crystallography Open Database"}, "ground_state": {"method": "r²SCAN+U", "program": "dft", "energy_above_hull_meV_per_atom": 0, "magnetic_order": "ferromagnetic", "kind_of_order_is_decided_in_this_method": false}, "notes_on_the_results": {"notes": ["The conductivity would be 19% higher without four-phonon scattering, and unchanged in the relaxation-time approximation.", "Our own correction for the longest sound waves, which phono3py's mesh samples poorly, gives 12% of the conductivity.", "Tunnelling isn't calculated again for the mean values without four-phonon scattering, with one isotope of each element and in grains, but is held at 0.32 W/(m K).", "By the fitted force constants, the lowest optical mode at Γ is 84 cm⁻¹, with 96% of its kinetic energy on F; and the lowest mode of the waves that double the cell, at the zone-boundary point q = (0, 0, 1), is 56 cm⁻¹, moving the atoms mostly perpendicular to c, with 64% of its kinetic energy on F and 36% on Sr.", "A separate calculation of its harmonic spectrum, by frozen waves, found no imaginary mode at its own wavevectors.", "The remaining notes are on the crystal's structure and ground state.", "Learned potentials relaxed some other structures of this formula and put them higher, and DFT didn't calculate them, so one may still be lower.", "The lowest calculated mixture of competing phases rests on the fitted energy of Cr, with which that metal's compounds are usually off by 0.1 eV for each of its atoms, and seldom by over 0.3. Alloys and other metal-rich compounds of Cr are left out in r²SCAN+U, and one of them might lower the mixture.", "The magnetic order is undecided, since the lowest states are too close to rank with confidence.", "The gap depends on the order: in r²SCAN+U and on the same k-points, another state, with opposed spins and no net moment, has a gap that is 0.18 eV wider."]}, "run_times": {"this_property": ["Drawing of randomly displaced supercells: 1 s on 4 vCPUs (AMD EPYC).", "r²SCAN+U single point, 72 runs (spin-polarised): from 11 s (36 atoms, 2×2×2 k-mesh) to 41 s (60 atoms, 2×2×2 k-mesh) on 16 vCPUs, summing to 27 min.", "r²SCAN+U single point, 8 runs (36 atoms, spin-polarised): from 21 s (4 k-points) to 37 s (6 k-points) on 4 vCPUs (AMD EPYC), summing to 3.9 min.", "PBEsol+U single point, 5 runs (12 atoms, spin-polarised): from 7 s (75 k-points) to 15 s (245 k-points) on 4 vCPUs (AMD EPYC), summing to 46 s.", "PBEsol+U search for the lowest filling of the orbitals, 2 runs (12 atoms, 16 k-points, spin-polarised, light settings): 4 to 11 s each on 4 vCPUs (AMD EPYC).", "PBEsol+U relaxation (12 atoms, 75 k-points, spin-polarised, 5 steps): 17 s on 4 vCPUs (AMD EPYC).", "PBEsol+U single point with band energies, 2 runs (12 atoms, 245 k-points, spin-polarised): 17 s (bands at 8 k-points) and 23 s (bands at 40 k-points) on 4 vCPUs (AMD EPYC).", "PBEsol+U DFPT permittivity and Born charges with their ground state (12 atoms, 75 k-points, spin-polarised): 42 s on 16 vCPUs (AMD EPYC).", "phono3py and FourPhonon, phonon Boltzmann transport with three-phonon scattering and randomly sampled four-phonon processes, after a fit of force constants to given forces (12 atoms, 810 three-phonon q-points): 3.4 min on 16 vCPUs (AMD EPYC).", "Together these used 8.6 vCPU-hours."]}}